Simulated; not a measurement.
{"series": "on α-cristobalite SiO₂(101) with 4.9 single silanols per nm²: first SiH(NMe₂)₃ binds at O–H and loses NMe₂ as HNMe₂; and in this step the radical R takes a hydrogen from the grafted group's central atom", "what_changes": "the radical R", "about": "These values are gathered from the members' own records, and the series may have further members that aren't given here. A pair of members is compared in the methods that have both. The methods disagree on it if two put it in opposite orders, each by more than any stated margin, and it's otherwise too close to tell if one is within that margin. Signs are counted likewise. A percentage is null where the mean size is within the margin. Agreement between methods doesn't show that they're right.", "quantities": [{"quantity": "the reaction energy, in eV", "methods_and_checks": [{"for": ["H"], "about": "Plane-wave PAW DFT on slabs in the DFT code, with no zero-point terms. A learned potential proposed the structures, r²SCAN+rVV10 converged them, and any other method is a single point on those. This sort of step hasn't been checked against measurements. Where 17 of our saddles' energies from the gas were set against experiments, mostly for small molecules on silicon and metals, r²SCAN+rVV10 was off by 0.38 eV on average (70% of their mean size), and too low in 16. On the same structures the error was 0.30 eV (55%) in rev-vdW-DF2, 0.28 eV (51%) in RPBE. RPBE has no dispersion term, so can put a state that dispersion binds, as it does a large adsorbed molecule, far too high. The methods' agreement is therefore also counted without it. A value “on a cluster” is a hybrid's on the slab, corrected to the named method on a cluster that is cut from it, and so isn't independent of that hybrid's."}, {"for": ["O"], "about": "Plane-wave PAW DFT on slabs in the DFT code, with no zero-point terms. A learned potential proposed the structures, r²SCAN+rVV10 converged them, and any other method is a single point on those. This sort of step hasn't been checked against measurements. Where 17 of our saddles' energies from the gas were set against experiments, mostly for small molecules on silicon and metals, r²SCAN+rVV10 was off by 0.38 eV on average (70% of their mean size), and too low in 16. On the same structures the error was 0.30 eV (55%) in rev-vdW-DF2, 0.28 eV (51%) in RPBE. RPBE has no dispersion term, so can put a state that dispersion binds, as it does a large adsorbed molecule, far too high. The methods' agreement is therefore also counted without it."}], "members": [{"member": "H", "note": "Its radical was aimed by rule, with no wider search.", "r²SCAN+rVV10": -0.55, "CCSD(T) on a cluster": -0.37, "HSE06-D3(BJ)": -0.4, "rev-vdW-DF2": -0.68, "RPBE": -0.63, "ωB97M-V": -0.32}, {"member": "O", "note": "Its own record lists a doubt.", "r²SCAN+rVV10": -0.59, "HSE06-D3(BJ)": -0.46, "rev-vdW-DF2": -0.67, "RPBE": -0.67, "ωB97M-V": -0.28}], "agreement": {"margin": 0.03, "all methods but CCSD(T) on a cluster and RPBE": {"on_each_member's_sign": {"agree": 2, "disagree": 0}, "on_each_pair's_order": {"agree": 0, "disagree": 1}}, "all methods": {"on_each_member's_sign": {"agree": 2, "disagree": 0}, "on_each_pair's_order": {"agree": 0, "disagree": 1}}, "HSE06-D3(BJ) against r²SCAN+rVV10": {"on_each_member's_sign": {"agree": 2, "disagree": 0}, "on_each_pair's_order": {"agree": 1, "disagree": 0}, "mean_difference": 0.14, "mean_absolute_difference_as_percent_of_the_mean_size": 24.6, "mean_absolute_difference_in_changes_between_members_as_percent_of_their_mean_size": 50.0}, "rev-vdW-DF2 against r²SCAN+rVV10": {"on_each_member's_sign": {"agree": 2, "disagree": 0}, "on_each_pair's_order": {"agree": 0, "disagree": 0, "too_close_to_tell": 1}, "mean_difference": -0.105, "mean_absolute_difference_as_percent_of_the_mean_size": 18.4, "mean_absolute_difference_in_changes_between_members_as_percent_of_their_mean_size": 125.0}, "ωB97M-V against r²SCAN+rVV10": {"on_each_member's_sign": {"agree": 2, "disagree": 0}, "on_each_pair's_order": {"agree": 0, "disagree": 1}, "mean_difference": 0.27, "mean_absolute_difference_as_percent_of_the_mean_size": 47.4, "mean_absolute_difference_in_changes_between_members_as_percent_of_their_mean_size": 200.0}, "RPBE against r²SCAN+rVV10": {"on_each_member's_sign": {"agree": 2, "disagree": 0}, "on_each_pair's_order": {"agree": 1, "disagree": 0}, "mean_difference": -0.08, "mean_absolute_difference_as_percent_of_the_mean_size": 14.0, "mean_absolute_difference_in_changes_between_members_as_percent_of_their_mean_size": 0.0}}}]}